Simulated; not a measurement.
{"formula": "YAu3Ga2", "space_group": "C2/m", "property": "Bader charges", "method": {"name": "r²SCAN, with Bader's analysis of the density", "program": "our DFT code", "known_error": "In our tests on over 100 crystals, our DFT code's and VASP's mean charges of an element differed by 0.01 e in the median, and by about 0.3 e at most, in perchlorates, where our DFT code's match a calculation with all the electrons."}, "notes": ["Sites are numbered by element in the order of the structure's list, and are given only where an element's atoms differ by 0.05 e or more.", "A Bader charge is not an oxidation state: in a salt it's usually smaller, and in an alloy it also counts how the atoms share the space.", "Our own script averages the atoms' charges, and gives any maximum of the density on a bond between two like atoms of a non-metal or metalloid to those atoms.", "Electrons between the atoms, as in an electride, count as an atom's unless the density has a maximum there.", "The values leave out spin–orbit coupling."], "values": {"mean_charges_e": {"Y": 1.83, "Au": -0.87, "Ga": 0.39}, "charges_of_unlike_sites_e": {"Au1": -0.84, "Au2": -0.8, "Au3": -0.89, "Au4": -0.95, "Au5": -0.83, "Ga1": 0.45, "Ga2": 0.44, "Ga3": 0.27}, "mean_basin_volumes_Å3": {"Y": 16.4, "Au": 23.3, "Ga": 14.7}}, "structure": {"cell": {"a": 16.918, "b": 4.18, "c": 10.31, "beta": 107.42}, "sites": [["Y", "2a", 0, 0, 0], ["Y", "4i", 0.1514, 0, 0.6905], ["Au", "2d", 0, 0.5, 0.5], ["Au", "4i", 0.0429, 0, 0.3303], ["Au", "4i", 0.2226, 0, 0.3785], ["Au", "4i", 0.3276, 0, 0.0491], ["Au", "4i", 0.3869, 0, 0.8228], ["Ga", "4i", 0.2002, 0, 0.1243], ["Ga", "4i", 0.3609, 0, 0.5515], ["Ga", "4i", 0.4651, 0, 0.2249]], "relaxed_in": "r²SCAN", "starting_structure": "a calculated one from the Alexandria database"}, "ground_state": {"method": "r²SCAN", "program": "our DFT code", "energy_above_hull_meV_per_atom": 19, "magnetic_order": "none"}, "notes_on_the_results": {"notes": ["The remaining notes are on the crystal's structure and ground state.", "Another structure of this formula, one from Alexandria in space group C2/m too but with its atoms arranged differently, lies 11 meV per atom below the crystal."]}, "run_times": {"this_property": ["Our DFT code, r²SCAN single point with Bader charges (18 atoms, 288 k-points): 27 s on 16 vCPUs (AMD EPYC)."]}}